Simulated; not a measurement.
{"formula": "C14H12O3", "space_group": "P-1", "property": "spin–orbit splittings at the band edges", "method": {"name": "r²SCAN with spin–orbit coupling", "program": "dft", "known_error": "In our tests on 11 semiconductors with no atom heavier than tellurium, r²SCAN's split-off energies were typically 5% under the measured ones (in Carrier and Wei, arXiv:cond-mat/0403409), while its gaps are usually too narrow, and its spin splittings have had only one test against measurement (Sakano et al., arXiv:1205.3005)."}, "notes": ["The bands, and so the gap, were made self-consistent with spin–orbit coupling, with no atom moved.", "The crystal has an inversion, which with time reversal keeps every level twofold, so no band's spins are split.", "Coordinates of k are in the reciprocal axes of the conventional cell.", "The remaining notes are on the crystal's structure and ground state.", "In a crystal of molecules, the gap in r²SCAN+rVV10 was typically 35 to 45% narrower than by G₀W₀ in our tests."], "caution": "The crystal's structure or ground state is in some doubt; see the notes after the results.", "structure": {"cell": {"a": 4.87, "b": 7.726, "c": 14.581, "alpha": 95.73, "beta": 94.38, "gamma": 101.87}, "sites": [["C", "2i", 0.0478, 0.2037, 0.387], ["C", "2i", 0.0944, 0.5193, 0.6384], ["C", "2i", 0.0823, 0.3888, 0.4057], ["C", "2i", 0.1709, 0.8887, 0.68], ["C", "2i", 0.2407, 0.113, 0.4371], ["C", "2i", 0.2265, 0.6356, 0.1472], ["C", "2i", 0.2649, 0.1293, 0.8629], ["C", "2i", 0.3095, 0.6132, 0.704], ["C", "2i", 0.3471, 0.7959, 0.725], ["C", "2i", 0.3045, 0.1957, 0.0361], ["C", "2i", 0.3321, 0.6568, 0.062], ["C", "2i", 0.3716, 0.1528, 0.7784], ["C", "2i", 0.3731, 0.7324, 0.2279], ["C", "2i", 0.4141, 0.2239, 0.9442], ["H", "2i", 0.0686, 0.3766, 0.621], ["H", "2i", 0.0285, 0.5433, 0.1515], ["H", "2i", 0.0641, 0.0386, 0.8646], ["H", "2i", 0.0802, 0.1975, 0.0337], ["H", "2i", 0.2193, 0.5793, -0.0007], ["H", "2i", 0.2517, 0.4599, 0.4565], ["H", "2i", 0.294, 0.7202, 0.2948], ["H", "2i", 0.3288, 0.0661, 0.0557], ["H", "2i", 0.4528, 0.5441, 0.7383], ["H", "2i", 0.4184, 0.2983, 0.0904], ["H", "2i", 0.4396, 0.8517, 0.4741], ["H", "2i", 0.5179, 0.869, 0.7748], ["O", "2i", 0.2128, 0.0691, 0.6973], ["O", "2i", 0.225, 0.9506, 0.4251], ["O", "2i", 0.4344, 0.2206, 0.4963]], "relaxed_in": "r²SCAN+rVV10", "starting_structure": "a measured one from the Crystallography Open Database"}, "values": {"r²SCAN_gap_without_the_coupling_eV": 3.12, "r²SCAN_gap_with_the_coupling_eV": 3.12, "valence_top_at": "Γ", "conduction_bottom_at": "zone-boundary point k = (0, 0.5, 0)", "valence_spin_splitting_meV": 0, "valence_spin_splitting_coefficient_α_eV_Å": 0, "conduction_spin_splitting_meV": 0, "conduction_spin_splitting_coefficient_α_eV_Å": 0}, "ground_state": {"method": "r²SCAN+rVV10", "program": "dft", "energy_above_hull_meV_per_atom": 186, "magnetic_order": "none"}, "notes_on_the_results": {"notes": ["Without the coupling, neither edge is a threefold level that lies clear of the other bands, so no split-off energy is given.", "The remaining notes are on the crystal's structure and ground state.", "Its volume ends 8% smaller and its cell's a ends 6% shorter than in the measured structure from which it began. The calculation leaves out thermal and zero-point expansion."]}, "run_times": {"this_property": ["r²SCAN single point, 2 runs (58 atoms): 10 s (20 k-points) and 37 s (84 k-points) on 16 vCPUs (Intel Xeon).", "r²SCAN single point with band energies, 2 runs (58 atoms, 20 k-points): 17 s (bands at 29 k-points) and 33 s (bands at 77 k-points) on 16 vCPUs (Intel Xeon).", "r²SCAN+SOC single point with band energies (58 atoms, 20 k-points, with a search for the band edges over many further k-points): 19 s on 16 vCPUs (Intel Xeon).", "Together these used 31 vCPU-minutes."]}}